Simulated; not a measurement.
{"formula": "Rh3PtB2", "space_group": "Pm", "property": "optical response and colour of a metal", "method": {"name": "r²SCAN", "program": "dft", "known_error": "In our tests on 21 metals, its reflectance near 633 nm missed the measured one by 4 percentage points in the median, but by 19 to 28 in copper, TiN and AuAl₂, and in an earlier test by 38 in VN."}, "notes": ["The spectrum is that of independent particles, without local fields or spin–orbit coupling. The free electrons' damping isn't calculated, but taken as 0.1 eV. The transitions between bands are smeared by 0.1 eV, and their lifetimes, which would smooth peaks and dips, are left out.", "A reflectance is a flat surface's at normal incidence, and the colour is that of its mirror reflection in daylight. They and ε are means over polarisations. The film is free-standing and has that mean ε, and the sunlight is AM1.5G. The sphere is far smaller than the wavelength, and a value for a range is a mean over photon energy.", "The lowest plasmon is taken as the first energy at which ε₁ rises through zero with an ε₂ under 2, or under 5 if that zero is sharp. The strongest peak of energy loss can lie far higher. Over 8 eV ε₁ often grazes zero, so the plasmon can be many eV wide, and another zero could have counted. Its energy hasn't been tested against measurement."], "structure": {"cell": {"a": 4.521, "b": 3.222, "c": 5.01, "beta": 90.45}, "sites": [["Rh", "1a", 0, 0, 0], ["Rh", "1a", 0.2314, 0, 0.5086], ["Rh", "1b", 0.499, 0.5, 0.035], ["Pt", "1b", 0.7345, 0.5, 0.5292], ["B", "1a", 0.589, 0, 0.785], ["B", "1b", 0.0989, 0.5, 0.2549]], "relaxed_in": "r²SCAN", "starting_structure": "a calculated one from the Open Quantum Materials Database"}, "values": {"unscreened_plasma_energy_of_free_electrons_eV": 4.46, "least_unscreened_plasma_energy_over_polarisations_eV": 3.74, "polarisation_of_plasmon_and_onset": "in the direction in which the crystal conducts best", "lowest_plasmon_eV": 17.17, "interband_onset_eV": null, "reflectance_percent": {"450 nm": 47, "550 nm": 56, "633 nm": 59, "650 nm": 59}, "permittivity_at_633_nm": {"ε1": -3.5, "ε2": 20}, "interband_ε2": {"0.5 eV": 81, "0.75 eV": 57, "1 eV": 36, "1.25 eV": 29, "1.5 eV": 25, "2 eV": 19, "3 eV": 12, "5 eV": 10}, "plasmonic_quality_−ε1/ε2_at_633_nm": 0.18, "colour_CIELAB": {"L*": 79, "a*": -1, "b*": 8, "C*": 8}, "sunlight_absorbed_by_an_opaque_piece_percent": 39, "daylight_through_a_10_nm_film_percent": 25, "width_of_hyperbolic_range_eV": 0.0, "absorption_of_a_small_sphere_in_water_um2_per_um3": {"400 to 700 nm": 18, "700 to 1350 nm": 4.5}, "mean_interband_ε2_from_800_to_2500_nm": 43}, "ground_state": {"method": "r²SCAN", "program": "dft", "energy_above_hull_meV_per_atom": 18, "magnetic_order": "none"}, "notes_on_the_results": {"notes": ["The free electrons' plasma energy is 4.46 eV (5.4 nearly perpendicular to the bc plane, 4.0 along b and 3.7 at 5° from c). The plasmon is given for light polarised in the direction in which the crystal conducts best. That polarisation's ε₁ first rises through zero at 3.25 eV, but with an ε₂ of 8.6 that is too damped to count as a plasmon. The lowest zero that is sharp, or has little loss, is the plasmon at 17.17 eV.", "Up to 8 eV, the mean ε₂ of the transitions between bands has a local peak of 12 at 4.1 eV. For light polarised in the direction in which the crystal conducts best, the ε₂ of the transitions between bands is already over 1 at 0.3 eV, the lowest energy that is looked at, so no onset is given. A clear window, in which it stays under 1 just above the plasmon, is looked for only where the plasmon lies under 5 eV.", "At 633 nm, by axis, ε is −9.0 + 15i nearly perpendicular to the bc plane, −3.1 + 21i at 10° from c and 1.5 + 23i along b. Depending on the polarisation, the reflectance runs from 55 to 64%, a contrast of 9 points.", "The absorption of a small sphere of it in water has no strong, clear peak between 0.5 and 5 eV, but rises to 45 μm² per μm³ by 5 eV. The sphere's plasmon needs ε₁ near −3.5 and a small ε₂.", "From 1.13 eV to 2.26 eV, ε₁ is negative for one polarisation and positive for another, and that is the widest of several such stretches. But to count as hyperbolic it has to be larger in size than ε₂ in both, and no such range is 0.05 eV wide. Within that stretch it comes nearest at 1.28 eV, where ε is −28 + 25i nearly perpendicular to the bc plane and 4.5 + 27i along b."]}, "run_times": {"this_property": ["r²SCAN single point with independent-particle optics (6 atoms, 800 k-points, 200-point k-mesh for the optics, 85 bands, k·p interpolation between the k-points): 66 s on 4 vCPUs (AMD EPYC)."]}}